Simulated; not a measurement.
{"formula": "Sr9Cu2Zn4O14", "space_group": "C2/m", "property": "vacancy", "of": {"defect": "O vacancy", "site": ["O", "4i", 0.0811, 0, 0.5906], "charge": 0}, "method": {"name": "r²SCAN supercell, relaxed in a fixed cell", "program": "dft", "known_error": "In 25 pure metals the vacancy's energy was 0.3 eV from the measured one on average and up to 1.1 eV off, and O's in twelve oxides 0.8 eV and up to 1.9; no alloy or metallic compound was checked, and of magnetic compounds only two oxides, whose O vacancies were 0.3 and 0.9 eV too high."}, "notes": ["It is in a supercell of 87 atoms that repeats every 10.8 Å.", "In the compound the chemical potential of O is at most its element's, and wherever it is lower, the vacancy costs less by as much.", "Only the neutral defect was calculated, though in a crystal with a gap a charged one may cost less.", "An element's sites are numbered in the order in which the structure lists them.", "The remaining notes are on the crystal's structure and ground state.", "r²SCAN binds monovalent Cu in oxides too weakly against divalent Cu and the metal, by about 0.1 eV for each Cu atom in our test against measurement. So it makes Cu₂O unstable against CuO and Cu, though the real one is stable.", "r²SCAN puts Cu's and Ag's filled d levels too high, so such a compound's gap is typically 0.8 to 1.5 eV too narrow, and can close."], "values": {"formation_energy_with_its_atom_put_in_its_element_eV": 4.6, "the_same_with_no_atom_moved_eV": 4.69, "element_as": "O₂ molecules", "change_of_net_moment_muB": 0.0}, "structure": {"cell": {"a": 22.109, "b": 3.614, "c": 11.298, "beta": 98.62}, "sites": [["Sr", "2a", 0, 0, 0], ["Sr", "4i", 0.0096, 0, 0.3087], ["Sr", "4i", 0.1866, 0, 0.3977], ["Sr", "4i", 0.1862, 0, 0.7251], ["Sr", "4i", 0.1934, 0, 0.0703], ["Cu", "4i", 0.3933, 0, 0.1238], ["Zn", "4i", 0.3899, 0, 0.7972], ["Zn", "4i", 0.3975, 0, 0.4616], ["O", "4i", 0.0811, 0, 0.5906], ["O", "4i", 0.0936, 0, 0.1437], ["O", "4i", 0.2974, 0, 0.7689], ["O", "4i", 0.3033, 0, 0.4297], ["O", "4i", 0.3095, 0, 0.0986], ["O", "4i", 0.4114, 0, 0.6355], ["O", "4i", 0.4748, 0, 0.1497]], "relaxed_in": "r²SCAN", "starting_structure": "a measured one from the Crystallography Open Database"}, "ground_state": {"method": "r²SCAN", "program": "dft", "energy_above_hull_meV_per_atom": 2, "magnetic_order": "none"}, "notes_on_the_results": {"notes": ["Of the sites that DFT relaxed, the cheapest is O1.", "Relaxing moves the nearest atoms: 2 Zn by 0.11 Å inwards.", "The crystal's gap in r²SCAN is 2.34 eV, and the vacancy leaves 2.0 electrons in it, about 0.8 eV above the valence band.", "A learned potential (PET-OMat) gave DFT its first guesses, and found no other low minimum by pushing the atoms around this vacancy. Also relaxed: O2, 0.08 eV higher (its largest move is Zn's 0.23 Å, its shortest new contact is Zn–Zn at 3.17 Å and its highest filled level lies about 0.7 eV above the valence band); O6, 0.10 eV higher (its largest move is Zn's 0.48 Å, its shortest new contact is Zn–Zn at 2.86 Å and its highest filled level lies about 0.5 eV above the valence band); O7, 0.43 eV higher (its largest move is Cu's 0.17 Å and its highest filled level lies about 1.1 eV above the valence band). Further sites were relaxed only with that potential, which can't rule out O3, O4 and O5."]}, "run_times": {"this_property": ["The learned potential PET-OMat, relaxations of a supercell with a vacancy (86 atoms, 7 defect positions): 84 s on 16 vCPUs (AMD EPYC).", "r²SCAN relaxation in a fixed cell, 6 runs (6 k-points): from 33 s (87 atoms, 4 steps) to 48 s (86 atoms, 7 steps) on 16 vCPUs (AMD EPYC), summing to 4.1 min.", "r²SCAN single point, 18 runs: from 10 s (29 atoms, 45 k-points) to 55 s (86 atoms, 6 k-points, spin-polarised) on 16 vCPUs (AMD EPYC), summing to 12 min.", "r²SCAN single point (29 atoms, 18 k-points): 28 s on 4 vCPUs (AMD EPYC).", "Together these used 4.7 vCPU-hours.", "Its runs, timed or not, include those on the perfect crystal, but not any shared ones behind its element's energy."]}}